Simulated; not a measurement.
{"formula": "BaTiO3", "space_group": "P4mm", "property": "the elastic constants, and the bulk, shear and Young's moduli", "method": {"name": "small strains, starting from the crystal as relaxed in revPBE", "program": "our DFT code", "run_in": "revPBE", "as_run": ["Our DFT code strained the relaxed crystal, in revPBE."], "in_general": "The cell is strained slightly along each independent direction, its atoms are relaxed, and the elastic constants are read from the stresses, in the ground state's own method and magnetic order. The moduli are Hill's means for a dense polycrystal at 0 K. They say how a perfect crystal gives at first, and nothing of when it yields or breaks. Our DFT code, VASP or ABINIT gives the forces and stresses, and our own scripts fit the constants to them. Outside our DFT code they also relax the atoms, and they correct VASP's stress for its cutoff."}, "notes": ["Our DFT code strained the relaxed crystal, in revPBE."], "caution": "Some of these results are doubtful; see the notes after them.", "values": {"bulk_modulus_in_GPa": null, "shear_modulus_in_GPa": null, "Young's_modulus_in_GPa": null}, "structure": {"cell": {"a": 3.992, "c": 4.346}, "sites": [["Ba", "1a", 0, 0, 0], ["Ti", "1b", 0.5, 0.5, 0.4858], ["O", "1b", 0.5, 0.5, 0.0723], ["O", "2c", 0.5, 0, 0.5442]], "relaxed_in": "revPBE", "starting_structure": "a measured one from the Crystallography Open Database"}, "notes_on_the_results": {"notes": ["Stiffness: no reliable result. Two cells with opposite strains lie on average 0.92 meV per atom lower than they would if their stress were linear in the strain, so the stresses give no reliable elastic constants. That happens where the atoms are about to shift off their places, and any strain of that kind tips them.", "A linear fit to the stresses all the same gives, in GPa, C₁₁ = 229, C₁₂ = 99.1, C₁₃ = 67.5, C₃₃ = 56.8, C₄₄ = 33.6, C₆₆ = 108 (atoms relaxed under strains of about 1%, x along a and y in the plane of a and b). Hill's mean of those gives a bulk modulus of 82.4 GPa and a shear modulus of 43.3 GPa. These numbers may be far off, and don't count as results."]}, "run_times": {"this_calculation": ["Our DFT code, revPBE relaxation in a fixed cell for the elastic constants, 5 runs (5 atoms, 250 k-points): from 5 s (4 steps) to 21 s (9 steps) on 4 vCPUs, summing to 75 s."]}}